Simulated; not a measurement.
{"formula": "C12H26Cl4N2O2Pt", "space_group": "P-1", "property": "effective masses", "method": {"name": "r²SCAN+rVV10 without spin–orbit coupling or phonons, as the bare bands' conductivity masses, averaged over each edge's carriers at 300 K", "program": "The DFT code and BoltzTraP2 26.3.1"}, "notes": ["A carrier's mass is the harmonic mean over directions.", "The distance to the next band is the least at one k-point, among the states within 0.1 eV of the edge.", "Spin–orbit coupling on its heavy atoms can change the masses markedly.", "Values are capped at 50 mₑ. A heavier mass is only rough, and the interpolation's noise can make it far too light.", "Coordinates of k are in the reciprocal axes of the conventional cell.", "The remaining notes are on the crystal's structure and ground state.", "In a crystal of molecules, the gap in r²SCAN+rVV10 was typically 35 to 45% narrower than by G₀W₀ in our tests."], "caution": "Some of these results are doubtful; see the notes after them.", "structure": {"cell": {"a": 6.228, "b": 8.05, "c": 10.455, "alpha": 91.18, "beta": 106.13, "gamma": 107.02}, "sites": [["N", "2i", 0.1661, 0.1004, 0.8652], ["H", "2i", 0.0508, 0.3382, 0.4538], ["H", "2i", 0.1525, 0.1675, 0.2872], ["H", "2i", 0.1318, 0.0594, 0.4303], ["H", "2i", 0.2132, 0.8337, 0.5657], ["H", "2i", 0.171, 0.7168, 0.7026], ["H", "2i", 0.196, 0.5555, 0.2902], ["H", "2i", 0.2537, 0.4334, 0.8014], ["H", "2i", 0.3014, 0.209, 0.9102], ["H", "2i", 0.3109, 0.4829, 0.6476], ["H", "2i", 0.2838, 0.7843, 0.3358], ["H", "2i", 0.4287, 0.6523, 0.439], ["H", "2i", 0.4331, 0.7242, 0.1548], ["H", "2i", 0.5315, 0.5725, 0.8008], ["Pt", "1a", 0, 0, 0], ["C", "2i", 0.0319, 0.1039, 0.3418], ["C", "2i", 0.0834, 0.7697, 0.6154], ["C", "2i", 0.1466, 0.0544, 0.7426], ["C", "2i", 0.3877, 0.4562, 0.7493], ["C", "2i", 0.3462, 0.6711, 0.3357], ["C", "2i", 0.4823, 0.304, 0.7451], ["O", "2i", 0.2879, 0.1459, 0.678], ["Cl", "2i", 0.011, 0.7168, 0.9563], ["Cl", "2i", 0.3765, 0.0677, 0.1492]], "relaxed_in": "r²SCAN+rVV10", "starting_structure": "a measured one from the Crystallography Open Database"}, "values": {"electron_mass_mₑ": 2.4, "electron_masses_by_direction_mₑ": {"along b": 0.81, "at 4° from the normal to the bc plane": "over 50", "at 4° from c": "over 50"}, "electron_density_of_states_mass_mₑ": 8.8, "effective_density_of_conduction_states_at_300_K_per_cm3": 6.5e+20, "conduction_bottom_at": "zone-boundary point k = (0.5, 0, 0)", "distance_to_the_next_conduction_band_eV": 0.75, "hole_mass_mₑ": 5.9, "hole_masses_by_direction_mₑ": {"along a": 2.0, "at 2° from the normal to the ac plane": "over 50", "at 8° from the normal to the ab plane": "over 50"}, "hole_density_of_states_mass_mₑ": 9.6, "effective_density_of_valence_states_at_300_K_per_cm3": 7.4e+20, "valence_top_at": "zone-boundary point k = (−0.5, 0.5, 0.5)", "distance_to_the_next_valence_band_eV": 0.11}, "ground_state": {"method": "r²SCAN+rVV10", "program": "dft", "energy_above_hull_meV_per_atom": 141, "magnetic_order": "none"}, "notes_on_the_results": {"notes": ["The conduction band comes within 0.02 eV of its bottom at the zone-boundary point k = (0.5, 0, −0.5) too.", "Electrons, whose edge lies at the zone-boundary point k = (0.5, 0, 0): 0.81 mₑ along b, 2200 at 4° from the normal to the bc plane and 8400 at 4° from c, with a harmonic mean of 2.42. Their band comes within 0.02 eV of that edge at the zone-boundary point k = (0.5, 0, −0.5), where the gap counts as direct. Their density-of-states mass, with all bands and valleys, is 8.77 mₑ. At the edge's own wavevector, the next band lies 0.82 eV higher. Among the states within 0.1 eV of the edge, that vertical distance falls to about 0.75 eV.", "The valence band comes within 0.02 eV of its top at the zone-boundary point k = (0.5, 0, −0.5) too.", "Holes, whose edge lies at the zone-boundary point k = (−0.5, 0.5, 0.5): 1.98 mₑ along a, 1200 at 2° from the normal to the ac plane and 1700 at 8° from the normal to the ab plane, with a harmonic mean of 5.93. Their band comes within 0.02 eV of that edge at the zone-boundary point k = (0.5, 0, −0.5), where the gap counts as direct. Their density-of-states mass, with all bands and valleys, is 9.56 mₑ. At the edge's own wavevector, the next band lies 0.22 eV lower. Among the states within 0.1 eV of the edge, that vertical distance falls to about 0.11 eV.", "The remaining notes are on the crystal's structure and ground state.", "The crystal's relaxation moved far from the starting structure.", "Its volume ends 6% smaller than in the measured structure from which it began. The calculation leaves out thermal and zero-point expansion."], "on_the_method": {"known_error": "We have no test on crystals of molecules or on bands as narrow as its holes', whose masses depend strongly on the functional, and whose real carriers often hop as small polarons."}}, "run_times": {"this_property": ["r²SCAN+rVV10 single point with band energies, 6 runs (47 atoms, 24 k-points): from 8 s (bands at 1 k-point) to 73 s (bands at 320 k-points) on 16 vCPUs (Intel Xeon), summing to 4.0 min.", "BoltzTraP2, band interpolation and Boltzmann transport (47 atoms, 5 bands, 590 irreducible k-points): 10 s on 4 vCPUs (Intel Xeon).", "Together these used 65 vCPU-minutes."]}}